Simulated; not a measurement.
{"formula": "Cr(BF4)2", "space_group": "C2/c", "property": "infrared spectrum", "method": {"name": "r²SCAN+U (U = 1 eV on Cr), from the harmonic vibrations at Γ and the Born charges, with those charges from Berry phases, and with the electronic permittivity in HSE06", "program": "dft", "known_error": "In our tests of r²SCAN on 200 measured infrared and Raman lines of 41 crystals, half of the frequencies were within 1.6% and nine in ten within 7%, soft ones worst, but no intensity was compared with a measurement; none of those tests was on a magnet."}, "notes": ["In our tests HSE06's electronic permittivity was 5% below the measured one in MnO, and 7 to 25% below PBEsol+U's in four oxides.", "By symmetry, the optical modes are 16Ag + 17Bg, seen in Raman spectra alone; and 15Au + 15Bu, seen in infrared spectra alone.", "Only a few kinds of bond are examined in naming a mode's motion, so it may also stretch others.", "The lines are at their harmonic, transverse frequencies. Stability away from Γ wasn't calculated. Intensities are areas, averaged over directions and for a mole of the formula as it's written. A relative one has the largest as 100, and is null where symmetry forbids the line. Brackets give the direction of the field that is absorbed. Only the main shares of the kinetic energy are given.", "The remaining notes are on the crystal's structure and ground state.", "In our tests on five chlorides and bromides, the gap in r²SCAN with a U was up to 1.5 eV too narrow. We have tested no fluoride, whose gap may be several eV too narrow.", "r²SCAN+U can choose the wrong magnetic order, or give one to a crystal that really has none."], "caution": "The crystal's structure or ground state is in some doubt; see the notes after the results.", "values": {"infrared_active_lines": 30, "strongest_line_cm-1": 871, "its_intensity_km_per_mol": 1514, "total_intensity_km_per_mol": 4646, "highest_polar_longitudinal_frequency_cm-1": 1286, "lines": [{"frequency_cm-1": 61, "symmetry": "Ag", "relative_intensity": null, "raman_active": true, "kinetic_energy": "F 70%, Cr 30%", "motion": "turns BF₄ groups"}, {"frequency_cm-1": 71, "symmetry": "Bg", "relative_intensity": null, "raman_active": true, "kinetic_energy": "F 77%, Cr 15%"}, {"frequency_cm-1": 71, "symmetry": "Au (∥ b)", "relative_intensity": 0, "raman_active": false, "kinetic_energy": "F 89%", "motion": "shifts BF₄ groups"}, {"frequency_cm-1": 86, "symmetry": "Ag", "relative_intensity": null, "raman_active": true, "kinetic_energy": "F 92%"}, {"frequency_cm-1": 88, "symmetry": "Bu (⊥ b)", "relative_intensity": 0, "raman_active": false, "kinetic_energy": "F 90%"}, {"frequency_cm-1": 94, "symmetry": "Bg", "relative_intensity": null, "raman_active": true, "kinetic_energy": "F 79%, Cr 16%"}, {"frequency_cm-1": 101, "symmetry": "Bu (⊥ b)", "relative_intensity": 0, "raman_active": false, "kinetic_energy": "F 91%", "motion": "turns BF₄ groups"}, {"frequency_cm-1": 104, "symmetry": "Ag", "relative_intensity": null, "raman_active": true, "kinetic_energy": "F 92%", "motion": "shifts BF₄ groups"}, {"frequency_cm-1": 115, "symmetry": "Bg", "relative_intensity": null, "raman_active": true, "kinetic_energy": "F 75%, Cr 19%"}, {"frequency_cm-1": 118, "symmetry": "Au (∥ b)", "relative_intensity": 0, "raman_active": false, "kinetic_energy": "F 87%", "motion": "turns BF₄ groups"}, {"frequency_cm-1": 126, "symmetry": "Bg", "relative_intensity": null, "raman_active": true, "kinetic_energy": "F 89%"}, {"frequency_cm-1": 132, "symmetry": "Ag", "relative_intensity": null, "raman_active": true, "kinetic_energy": "F 98%", "motion": "turns BF₄ groups"}, {"frequency_cm-1": 138, "symmetry": "Bu (⊥ b)", "relative_intensity": 7, "raman_active": false, "kinetic_energy": "Cr 73%, F 23%", "motion": "stretches Cr–F"}, {"frequency_cm-1": 143, "symmetry": "Au (∥ b)", "relative_intensity": 0, "raman_active": false, "kinetic_energy": "F 92%", "motion": "shifts BF₄ groups"}, {"frequency_cm-1": 143, "symmetry": "Bg", "relative_intensity": null, "raman_active": true, "kinetic_energy": "F 75%, Cr 21%"}, {"frequency_cm-1": 154, "symmetry": "Au (∥ b)", "relative_intensity": 0, "raman_active": false, "kinetic_energy": "F 99%", "motion": "turns BF₄ groups"}, {"frequency_cm-1": 157, "symmetry": "Ag", "relative_intensity": null, "raman_active": true, "kinetic_energy": "F 77%", "motion": "shifts BF₄ groups"}, {"frequency_cm-1": 159, "symmetry": "Bg", "relative_intensity": null, "raman_active": true, "kinetic_energy": "F 51%, Cr 45%", "motion": "stretches Cr–F"}, {"frequency_cm-1": 163, "symmetry": "Bu (⊥ b)", "relative_intensity": 2, "raman_active": false, "kinetic_energy": "F 94%", "motion": "turns BF₄ groups"}, {"frequency_cm-1": 168, "symmetry": "Bu (⊥ b)", "relative_intensity": 0, "raman_active": false, "kinetic_energy": "F 90%", "motion": "turns BF₄ groups"}, {"frequency_cm-1": 191, "symmetry": "Ag", "relative_intensity": null, "raman_active": true, "kinetic_energy": "F 90%", "motion": "shifts BF₄ groups"}, {"frequency_cm-1": 203, "symmetry": "Bg", "relative_intensity": null, "raman_active": true, "kinetic_energy": "F 94%"}, {"frequency_cm-1": 230, "symmetry": "Au (∥ b)", "relative_intensity": 0, "raman_active": false, "kinetic_energy": "F 97%"}, {"frequency_cm-1": 270, "symmetry": "Ag", "relative_intensity": null, "raman_active": true, "kinetic_energy": "F 66%, Cr 33%"}, {"frequency_cm-1": 280, "symmetry": "Bg", "relative_intensity": null, "raman_active": true, "kinetic_energy": "Cr 51%, F 46%"}, {"frequency_cm-1": 299, "symmetry": "Bu (⊥ b)", "relative_intensity": 12, "raman_active": false, "kinetic_energy": "F 56%, Cr 44%"}, {"frequency_cm-1": 300, "symmetry": "Au (∥ b)", "relative_intensity": 4, "raman_active": false, "kinetic_energy": "Cr 50%, F 47%"}, {"frequency_cm-1": 344, "symmetry": "Ag", "relative_intensity": null, "raman_active": true, "kinetic_energy": "F 100%", "motion": "bends BF₄ groups"}, {"frequency_cm-1": 354, "symmetry": "Bg", "relative_intensity": null, "raman_active": true, "kinetic_energy": "F 85%", "motion": "bends BF₄ groups"}, {"frequency_cm-1": 362, "symmetry": "Bu (⊥ b)", "relative_intensity": 0, "raman_active": false, "kinetic_energy": "F 99%", "motion": "bends BF₄ groups"}, {"frequency_cm-1": 367, "symmetry": "Au (∥ b)", "relative_intensity": 1, "raman_active": false, "kinetic_energy": "F 92%", "motion": "bends BF₄ groups"}, {"frequency_cm-1": 379, "symmetry": "Bg", "relative_intensity": null, "raman_active": true, "kinetic_energy": "F 98%", "motion": "bends BF₄ groups"}, {"frequency_cm-1": 419, "symmetry": "Au (∥ b)", "relative_intensity": 0, "raman_active": false, "kinetic_energy": "F 100%", "motion": "bends BF₄ groups"}, {"frequency_cm-1": 422, "symmetry": "Bu (⊥ b)", "relative_intensity": 7, "raman_active": false, "kinetic_energy": "F 92%", "motion": "bends BF₄ groups"}, {"frequency_cm-1": 424, "symmetry": "Ag", "relative_intensity": null, "raman_active": true, "kinetic_energy": "F 79%, Cr 20%", "motion": "bends BF₄ groups"}, {"frequency_cm-1": 501, "symmetry": "Bu (⊥ b)", "relative_intensity": 0, "raman_active": false, "kinetic_energy": "F 91%", "motion": "bends BF₄ groups"}, {"frequency_cm-1": 502, "symmetry": "Au (∥ b)", "relative_intensity": 0, "raman_active": false, "kinetic_energy": "F 90%", "motion": "bends BF₄ groups"}, {"frequency_cm-1": 519, "symmetry": "Bg", "relative_intensity": null, "raman_active": true, "kinetic_energy": "F 92%", "motion": "bends BF₄ groups"}, {"frequency_cm-1": 520, "symmetry": "Ag", "relative_intensity": null, "raman_active": true, "kinetic_energy": "F 92%", "motion": "bends BF₄ groups"}, {"frequency_cm-1": 521, "symmetry": "Bg", "relative_intensity": null, "raman_active": true, "kinetic_energy": "F 97%", "motion": "bends BF₄ groups"}, {"frequency_cm-1": 526, "symmetry": "Au (∥ b)", "relative_intensity": 0, "raman_active": false, "kinetic_energy": "F 93%", "motion": "bends BF₄ groups"}, {"frequency_cm-1": 527, "symmetry": "Bu (⊥ b)", "relative_intensity": 2, "raman_active": false, "kinetic_energy": "F 92%", "motion": "bends BF₄ groups"}, {"frequency_cm-1": 534, "symmetry": "Bu (⊥ b)", "relative_intensity": 0, "raman_active": false, "kinetic_energy": "F 93%", "motion": "bends BF₄ groups"}, {"frequency_cm-1": 535, "symmetry": "Ag", "relative_intensity": null, "raman_active": true, "kinetic_energy": "F 93%", "motion": "bends BF₄ groups"}, {"frequency_cm-1": 555, "symmetry": "Au (∥ b)", "relative_intensity": 5, "raman_active": false, "kinetic_energy": "F 87%", "motion": "bends BF₄ groups"}, {"frequency_cm-1": 558, "symmetry": "Ag", "relative_intensity": null, "raman_active": true, "kinetic_energy": "F 93%", "motion": "bends BF₄ groups"}, {"frequency_cm-1": 563, "symmetry": "Bg", "relative_intensity": null, "raman_active": true, "kinetic_energy": "F 88%", "motion": "bends BF₄ groups"}, {"frequency_cm-1": 741, "symmetry": "Bu (⊥ b)", "relative_intensity": 8, "raman_active": false, "kinetic_energy": "F 91%", "motion": "stretches B–F"}, {"frequency_cm-1": 754, "symmetry": "Au (∥ b)", "relative_intensity": 2, "raman_active": false, "kinetic_energy": "F 93%", "motion": "stretches B–F"}, {"frequency_cm-1": 755, "symmetry": "Bg", "relative_intensity": null, "raman_active": true, "kinetic_energy": "F 93%", "motion": "stretches B–F"}, {"frequency_cm-1": 761, "symmetry": "Ag", "relative_intensity": null, "raman_active": true, "kinetic_energy": "F 94%", "motion": "stretches B–F"}, {"frequency_cm-1": 866, "symmetry": "Bg", "relative_intensity": null, "raman_active": true, "kinetic_energy": "B 87%", "motion": "stretches B–F antisymmetrically"}, {"frequency_cm-1": 871, "symmetry": "Bu (⊥ b)", "relative_intensity": 100, "raman_active": false, "kinetic_energy": "B 85%", "motion": "stretches B–F antisymmetrically"}, {"frequency_cm-1": 883, "symmetry": "Ag", "relative_intensity": null, "raman_active": true, "kinetic_energy": "B 84%, F 15%", "motion": "stretches B–F antisymmetrically"}, {"frequency_cm-1": 954, "symmetry": "Au (∥ b)", "relative_intensity": 5, "raman_active": false, "kinetic_energy": "B 79%, F 21%", "motion": "stretches B–F antisymmetrically"}, {"frequency_cm-1": 1025, "symmetry": "Bu (⊥ b)", "relative_intensity": 72, "raman_active": false, "kinetic_energy": "B 73%, F 27%", "motion": "stretches B–F antisymmetrically"}, {"frequency_cm-1": 1040, "symmetry": "Ag", "relative_intensity": null, "raman_active": true, "kinetic_energy": "B 75%, F 25%", "motion": "stretches B–F antisymmetrically"}, {"frequency_cm-1": 1041, "symmetry": "Bg", "relative_intensity": null, "raman_active": true, "kinetic_energy": "B 74%, F 25%", "motion": "stretches B–F antisymmetrically"}, {"frequency_cm-1": 1102, "symmetry": "Au (∥ b)", "relative_intensity": 20, "raman_active": false, "kinetic_energy": "B 77%, F 23%", "motion": "stretches B–F antisymmetrically"}, {"frequency_cm-1": 1197, "symmetry": "Ag", "relative_intensity": null, "raman_active": true, "kinetic_energy": "B 77%, F 23%", "motion": "stretches B–F antisymmetrically"}, {"frequency_cm-1": 1205, "symmetry": "Au (∥ b)", "relative_intensity": 52, "raman_active": false, "kinetic_energy": "B 76%, F 24%", "motion": "stretches B–F antisymmetrically"}, {"frequency_cm-1": 1220, "symmetry": "Bg", "relative_intensity": null, "raman_active": true, "kinetic_energy": "B 77%, F 23%", "motion": "stretches B–F antisymmetrically"}, {"frequency_cm-1": 1221, "symmetry": "Bu (⊥ b)", "relative_intensity": 3, "raman_active": false, "kinetic_energy": "B 76%, F 23%", "motion": "stretches B–F antisymmetrically"}]}, "structure": {"cell": {"a": 9.441, "b": 6.618, "c": 9.23, "beta": 112.28}, "sites": [["Cr", "4e", 0, 0.2423, 0.25], ["B", "8f", 0.1963, 0.0189, 0.5624], ["F", "8f", 0.1377, 0.1749, 0.617], ["F", "8f", 0.1431, 0.0323, 0.3941], ["F", "8f", 0.1387, 0.4634, 0.3795], ["F", "8f", 0.1591, 0.1683, 0.1026]], "relaxed_in": "r²SCAN+U (U = 1 eV on Cr)", "starting_structure": "a calculated one from the Alexandria database"}, "ground_state": {"method": "r²SCAN+U", "program": "dft", "energy_above_hull_meV_per_atom": 11, "magnetic_order": "ferromagnetic", "kind_of_order_is_decided_in_this_method": false}, "notes_on_the_results": {"notes": ["The Born charges, as means over directions and each element's atoms, are 2.23 for Cr, 2.39 for B and −0.88 for F. A line's dipole needn't follow from the mean Born charges, since their principal values run from −1.75 to −0.48 for F.", "The remaining notes are on the crystal's structure and ground state.", "The crystal lies 11 meV per atom above another structure of this formula, one from our own calculations in space group C2/m.", "The magnetic order is undecided, since the lowest states are too close to rank with confidence.", "The gap depends on the order: in r²SCAN+U and on the same k-points, another state, with opposed spins and no net moment, has a gap that is 0.08 eV wider."]}, "run_times": {"this_property": ["r²SCAN+U finite-difference Γ-point phonons with their ground state (22 atoms, 63 k-points, spin-polarised): 5.9 min on 16 vCPUs (AMD EPYC).", "r²SCAN+U single point with Berry-phase polarisation, 34 runs (22 atoms, 100 k-points, spin-polarised): 15 to 50 s each on 16 vCPUs, summing to 17 min.", "HSE06 single point (22 atoms, 18 k-points, spin-polarised): 95 s on 16 vCPUs (AMD EPYC).", "HSE06 DFPT permittivity and Born charges with their ground state (22 atoms, 18 k-points, further k-points of its own for the field's response, spin-polarised): 5.8 min on 32 vCPUs (Intel Xeon).", "Together these used 9.5 vCPU-hours."]}}